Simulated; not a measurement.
{"formula": "CaRh2Al9", "space_group": "P6/mmm", "property": "relaxed structure and formation energy", "method": {"name": "r²SCAN", "program": "dft", "known_error": "On alloys and other crystals with few anions or none in our tests, it missed measured formation enthalpies by 0.05 eV per atom and volumes by 1.5% on average. Its competing phases and elements may have used any of our builds. Put on one zero, their energies agreed within 0.13 meV per atom in nine of ten, but about one magnetic run in fifty ended in another state."}, "notes": ["A learned potential took the relaxation's first steps, and DFT finished it. No distortion of lower symmetry was looked for, except any that an order of spins or orbitals brings, so the crystal may be unstable against one.", "The hull is built from a list of measured and predicted phases of these elements, in the same method. Most of those were relaxed by a learned potential and then loosely by DFT, which in a few left the potential's cell as it was.", "In our tests the cohesive energies of 22 transition metals missed by 0.4 eV per atom on average, and a compound carries its elements' errors in proportion.", "The states at the Fermi level are averaged over about 0.1 eV.", "A label such as Al1 counts that element's sites, in the structure's order.", "The formation energy is relative to fcc Ca, fcc Rh and fcc Al.", "Our list of phases has no other structure of this formula, so none was compared."], "values": {"formation_energy_eV_per_atom": -0.543, "energy_above_hull_meV_per_atom": 58, "cohesive_energy_eV_per_atom": 4.32, "band_gap_eV": 0.0, "states_at_fermi_level_per_eV_per_atom": 0.13, "unenhanced_sommerfeld_coefficient_mJ_per_K2_per_mol_of_atoms": 0.31, "density_g_per_cm3": 3.68, "volume_Å3_per_atom": 18.39, "magnetic_order": "none", "dimensions_of_bonding": 3, "is_polar": false, "nearest_neighbours_Å": {"Rh–Al": 2.33, "Ca–Al": 3.51}, "neighbours": {"Ca": "12 Al at 3.51 Å and 2 Ca at 3.92 Å", "Rh": "9 Al (3 at 2.33 and 6 at 2.62 Å) [tricapped trigonal prism]", "Al1": "2 Rh at 2.33 Å (180° apart) and 8 Al at 2.87 Å", "Al2": "2 Rh at 2.62 Å, 8 Al (4 at 2.87, 2 at 2.92 and 2 at 3.01 Å) and 2 Ca at 3.51 Å"}, "shortest_distances_of_other_pairs_Å": {"Rh–Rh": 3.92}, "lowest_mixture_of_other_formulas": [{"formula": "CaRh2Al10", "space_group": "Cmcm", "share_of_atoms": 0.833, "formation_energy_eV_per_atom": -0.566, "structure_is_from": "Alexandria"}, {"formula": "Ca3Rh4Al12", "space_group": "P6_3/mmc", "share_of_atoms": 0.122, "formation_energy_eV_per_atom": -0.768}, {"formula": "Rh2Al5", "space_group": "P6_3/mmc", "share_of_atoms": 0.045, "formation_energy_eV_per_atom": -0.797, "structure_is_from": "the Materials Project"}], "energy_above_that_mixture_meV_per_atom": 58}, "structure": {"cell": {"a": 8.069, "c": 3.915}, "sites": [["Ca", "1a", 0, 0, 0], ["Rh", "2c", "1/3", "2/3", 0], ["Al", "3f", 0.5, 0, 0], ["Al", "6m", 0.2089, 0.4178, 0.5]], "relaxed_in": "r²SCAN", "before_relaxation": {"source": "a calculated one from the Alexandria database", "space_group": "P6/mmm", "cell": {"a": 8.149, "c": 3.876}, "sites": [["Ca", "1a", 0, 0, 0], ["Rh", "2c", "1/3", "2/3", 0], ["Al", "3f", 0.5, 0, 0], ["Al", "6m", 0.2064, 0.4128, 0.5]]}}, "notes_on_the_results": {"notes": ["The relaxed crystal is itself among the listed phases, one built by analogy with a form of CaCo₂Al₉.", "No moments survive from a start with parallel spins."]}, "run_times": {"relaxation_and_ground_state": ["The learned potential PET-MAD, first guess at the structure, which DFT may not use (12 atoms): 13 s on 4 vCPUs (AMD EPYC).", "r²SCAN single point, 3 runs (12 atoms): from 7 s (225 k-points, spin-polarised, light settings) to 9 s (54 k-points, spin-polarised) on 4 vCPUs, summing to 23 s.", "r²SCAN relaxation, 2 runs (12 atoms): 8 s (250 k-points, 6 steps) and 8 s (468 k-points, 4 steps) on 16 vCPUs (AMD EPYC).", "r²SCAN single point with band energies (12 atoms, 250 k-points, bands at 108 k-points): 6 s on 16 vCPUs (AMD EPYC).", "Together these used 8.3 vCPU-minutes."]}}